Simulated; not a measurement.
{"formula": "AlCr4Se8", "space_group": "F-43m", "property": "band gap", "method": {"name": "HSE06, without phonons or spin–orbit coupling", "program": "dft", "known_error": "In our tests HSE06 and r²SCAN disagreed on which magnets are half-metals, as on Co₂MnSi and Co₂FeSi, and we have no test of one spin's gap against measurement."}, "notes": ["HSE06 exaggerates a metal's splitting of the spins, and can make a half-metal of one that really has no such gap, or no moments.", "The calculation keeps the crystal's symmetry, so it could miss a gap that needs orbitals or charges to order, or atoms to pair.", "The remaining notes are on the crystal's structure and ground state.", "Without a U, r²SCAN can turn an insulating sulfide or selenide with moments into a metal, as r²SCAN did GaV₄S₈ in our tests, though most such metals had no gap in HSE06 either.", "r²SCAN can give a metal moments that are too large, or that the real one lacks, and can choose the wrong order."], "values": {"band_gap_eV": 0.0, "gap_of_one_spin_eV": 1.73}, "structure": {"cell": {"a": 10.41}, "sites": [["Al", "4a", 0, 0, 0], ["Cr", "16e", 0.3824, 0.3824, 0.3824], ["Se", "16e", 0.1334, 0.1334, 0.1334], ["Se", "16e", 0.6201, 0.6201, 0.6201]], "relaxed_in": "r²SCAN", "starting_structure": "a calculated one, made by putting other elements into a structure from the Materials Project or the Crystallography Open Database and relaxing it with the learned potential PET-OMat"}, "ground_state": {"method": "r²SCAN", "program": "dft", "energy_above_hull_meV_per_atom": 11, "band_gap_eV": 0.0, "magnetic_order": "ferromagnetic"}, "notes_on_the_results": {"notes": ["It is a half-metal in HSE06: the minority spin has a gap of 1.73 eV, with the Fermi level about 0.2 eV above the gap's lower edge.", "In r²SCAN it is a half-metal too.", "The remaining notes are on the crystal's structure and ground state.", "The ground state's Fermi level lies about 0.1 eV below a gap of about 0.7 eV, with 1 hole between them for every 13 atoms."]}, "run_times": {"this_property": ["HSE06 single point with band energies (13 atoms, 4×4×4 k-mesh, bands at 2 k-points, spin-polarised): 2.9 min on 16 vCPUs (AMD EPYC).", "HSE06 single point with band energies (13 atoms, 4×4×4 k-mesh, bands at 2 k-points, spin-polarised): 2.0 min on 32 vCPUs (AMD EPYC).", "PBEsol+U single point, 6 runs (13 atoms, 2×2×2 k-mesh, spin-polarised): 8 to 15 s each on 4 vCPUs (AMD EPYC), summing to 69 s.", "PBEsol+U search for the lowest filling of the orbitals (13 atoms, 2×2×2 k-mesh, spin-polarised, light settings): 5 s on 4 vCPUs (AMD EPYC).", "Together these used 1.9 vCPU-hours."]}}